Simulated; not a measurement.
{"formula": "Mg2CrRh5B2", "space_group": "P4/mbm", "property": "pair of antisites", "of": {"defect": "Cr and Mg on each other's sites", "charge": 0}, "method": {"name": "r²SCAN supercell, relaxed in a fixed cell", "program": "dft", "known_error": "It wasn't checked against measurement; in our tests larger cells changed it by up to 0.52 eV, and may change it by more where the two atoms aren't neighbours or leave their sites."}, "notes": ["Two nearby atoms of unlike elements, from among B, Cr, Mg and Rh, were exchanged in an antiferromagnetic supercell of 80 atoms that repeats every 11.0 Å, and all atoms were relaxed in the fixed cell.", "An element's sites are numbered in the order in which the structure lists them.", "The remaining notes are on the crystal's structure and ground state.", "r²SCAN can give a metal moments that are too large, or that the real one lacks, and can choose the wrong order."], "structure": {"cell": {"a": 9.399, "c": 2.897}, "sites": [["Mg", "4g", 0.1769, 0.6769, 0], ["Cr", "2a", 0, 0, 0], ["Rh", "2c", 0, 0.5, 0.5], ["Rh", "8j", 0.0711, 0.2176, 0.5], ["B", "4g", 0.3756, 0.8756, 0]], "relaxed_in": "r²SCAN", "starting_structure": "a calculated one from the Materials Cloud three-dimensional crystals database, as copied in the data set Massive Atomic Diversity"}, "values": {"energy_to_exchange_two_nearby_atoms_eV": 0.44}, "ground_state": {"method": "r²SCAN", "program": "dft", "energy_above_hull_meV_per_atom": 0, "magnetic_order": "antiferromagnetic"}, "notes_on_the_results": {"notes": ["The cheapest pair that stays exchanged is Cr–Mg (3.46 Å), whose exchange takes 0.44 eV.", "The mean distance to the atoms that were nearest to each site goes from 2.65 to 2.68 Å with Mg on Cr's site (2 Cr and 8 Rh, which end at 2.62 to 2.94 Å) and from 2.84 to 2.82 Å with Cr on Mg's site (2 Mg, 10 Rh and 3 B, which end at 2.61 to 2.95 Å).", "The exchanged atoms' moments: Cr +3.2 μB, against −2.8 on its own site. Each is counted in a sphere whose size follows the atom's shortest bond, so part of a change can come from that. It has a net moment of 6.27 μB.", "A learned potential (PET-OMat) gave DFT its first guesses, and found no other low minimum by pushing the atoms around this pair, leaving aside any in which it goes back. Also relaxed: B–Mg (4.08 Å), 2.87 eV higher; B–Mg (2.64 Å), 5.92 eV higher. Part of that comparison is only on the relaxation's coarser k-points. B–Mg (2.87 Å), B–Rh2 (2.13 Å), B–Rh1 (2.20 Å), B–Rh2 (4.62 Å) and B–Rh1 (4.65 Å) don't count, since on relaxing one of the two atoms goes back to its own site, or to another site of its element, or a like atom takes the site that it left. Further pairs were relaxed only with that potential, which puts Cr–Rh2 (2.59 Å), Cr–Rh1 (4.92 Å), Mg–Rh2 (2.80 Å) and 8 more higher, though it can misrank them."]}, "run_times": {"this_property": ["The learned potential PET-OMat, relaxations of a supercell with an antisite pair, 2 runs (80 atoms): 57 s (11 defect positions) and 90 s (8 defect positions) on 16 vCPUs (AMD EPYC).", "r²SCAN relaxation in a fixed cell, 11 runs (80 atoms, 3×3×3 k-mesh, spin-polarised): from 1.8 min (4 steps) to 15 min (24 steps) on 16 vCPUs, summing to 68 min.", "r²SCAN single point, 13 runs (spin-polarised): from 14 s (40 atoms, 54 k-points) to 15 min (80 atoms, 144 k-points) on 16 vCPUs, summing to 51 min.", "Together these used 33 vCPU-hours.", "Its runs, timed or not, include those on the perfect crystal."]}}